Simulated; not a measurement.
{"formula": "Li3Ca2TaO6", "space_group": "C2/m", "property": "band gap", "method": {"name": "HSE06, without phonons or spin–orbit coupling, but for the values that name the coupling", "program": "dft"}, "notes": ["HSE06's band edges were sought on its k-mesh, at points where the ground state's bands lie at or near their edges, and where its own levels pointed to a narrower gap. So a place that symmetry doesn't fix is usually taken from those bands, and is only rough.", "The change that spin–orbit coupling makes to the gap is from HSE06 made self-consistent with it.", "Coordinates of k are in the reciprocal axes of the conventional cell."], "structure": {"cell": {"a": 5.557, "b": 10.012, "c": 5.202, "beta": 108.53}, "sites": [["Li", "2a", 0, 0, 0], ["Li", "4g", 0, 0.371, 0], ["Ca", "4h", 0, 0.17, 0.5], ["Ta", "2d", 0, 0.5, 0.5], ["O", "4i", 0.2717, 0, 0.7317], ["O", "8j", 0.2131, 0.3576, 0.7344]], "relaxed_in": "r²SCAN", "starting_structure": "a calculated one from the Alexandria database"}, "values": {"band_gap_eV": 6.07, "gap_type": "indirect", "valence_top_at": "Γ", "conduction_bottom_at": "zone-boundary point k = (0, 1, 0)", "least_direct_gap_eV": 6.24, "least_direct_gap_at": "near k = (0, 0.88, 0)", "band_gap_with_spin_orbit_eV": 6.02, "least_direct_gap_with_spin_orbit_eV": 6.21}, "ground_state": {"method": "r²SCAN", "program": "dft", "energy_above_hull_meV_per_atom": 40, "band_gap_eV": 4.97, "band_gap_with_spin_orbit_eV": 4.92, "magnetic_order": "none"}, "notes_on_the_results": {"on_the_method": {"known_error": "In our tests on 35 oxides of early transition metals to which it gave over 4 eV, HSE06's gap was always wider than the measured one, mostly an edge of absorption, by 1.0 eV on average."}}, "run_times": {"this_property": ["HSE06 single point with band energies, 2 runs (12 atoms): 8 s (24 k-points, bands at 2 k-points) and 14 s (36 k-points, bands at 4 k-points) on 16 vCPUs (Intel Xeon).", "HSE06+SOC single point with band energies (12 atoms, 24 k-points, bands at 2 k-points): 42 s on 16 vCPUs (Intel Xeon).", "Together these used 17 vCPU-minutes."]}}